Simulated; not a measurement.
{"formula": "Ti5CuGa3", "space_group": "P6_3/mcm", "property": "magnetic ground state among collinear orders", "method": {"name": "r²SCAN", "program": "dft", "known_error": "On metals with no moment on V to Ni or in an f shell in our tests, it told rightly whether a magnet has a net moment or is an antiferromagnet in 4 of 7, gave moments to 7 of 18 that have no magnetic order, and made weak magnets' moments several times too large. Its competing phases and elements may have used any of our builds. Put on one zero, their energies agreed within 0.13 meV per atom in nine of ten, but about one magnetic run in fifty ended in another state."}, "notes": ["The moments are spins alone, and a site's is that within a sphere whose radius is about 0.4 of its atom's shortest bond.", "A label such as Ti1 counts that element's sites, in the structure's order.", "r²SCAN can give a metal moments that are too large, or that the real one lacks, and can choose the wrong order."], "caution": "Some of these results are doubtful; see the notes after them.", "values": {"magnetic_order": "antiferromagnetic", "kind_of_order_is_decided_in_this_method": false, "net_moment_μB_per_formula_unit": 0.0, "site_moments_μB": {"Ti1": [0.52, -0.52]}, "list_of_orders": [{"order": "the ground state's order (spins opposed in none of the Ti1–Ti1 pairs at 2.67 Å and all at 4.50 Å)", "energy_meV_per_magnetic_atom": -0.3}, {"order": "parallel spins", "energy_meV_per_magnetic_atom": 0}, {"order": "spins opposed in none of the Ti1–Ti1 pairs at 2.67 Å and 2/3 at 4.50 Å", "energy_meV_per_magnetic_atom": 3.3}, {"order": "spins opposed in none of the Ti1–Ti1 pairs at 2.67 Å and 1/3 at 4.50 Å", "energy_meV_per_magnetic_atom": 7.8}]}, "structure": {"cell": {"a": 7.779, "c": 5.35}, "sites": [["Ti", "4d", "1/3", "2/3", 0], ["Ti", "6g", 0.2977, 0, 0.25], ["Cu", "2b", 0, 0, 0], ["Ga", "6g", 0.636, 0, 0.25]], "relaxed_in": "r²SCAN", "starting_structure": "a calculated one from the Alexandria database"}, "ground_state": {"method": "r²SCAN", "program": "dft", "energy_above_hull_meV_per_atom": 43}, "notes_on_the_results": {"notes": ["By their coarse meshes of k-points, the list's energies can be several meV off.", "The magnetic order is undecided, since the lowest states are too close to rank with confidence. One of them has a net moment of 1.8 μB per formula unit, and the values are for another. Spins are parallel out to 2.68 Å, and opposed in all of the Ti1–Ti1 pairs at 4.49 Å and in all at 5.23 Å. The spins form alternating (100) layers, 2.2 to 4.5 Å apart.", "This is the lowest state found from 14 collinear starts. The list's distances and energies, per magnetic atom, are from rougher runs with fewer k-points, on the structure relaxed from parallel spins. With the two compared states relaxed and with the full k-points, this state lies 1.5 meV per magnetic atom below parallel spins. The list leaves out further states, from +22 up. The atoms that count as magnetic here are 2/5 of the Ti."]}}